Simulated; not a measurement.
{"formula": "CaRh2", "space_group": "Fd-3m", "property": "optical response and colour of a metal", "method": {"name": "r²SCAN", "program": "dft", "known_error": "In our tests on 21 metals, its reflectance near 633 nm missed the measured one by 4 percentage points in the median, but by 19 to 28 in copper, TiN and AuAl₂, and in an earlier test by 38 in VN."}, "notes": ["The spectrum is that of independent particles, without local fields or spin–orbit coupling. The free electrons' damping isn't calculated, but taken as 0.1 eV. The transitions between bands are smeared by 0.1 eV, and their lifetimes, which would smooth peaks and dips, are left out.", "A reflectance is a flat surface's at normal incidence, and the colour is that of its mirror reflection in daylight. They and ε are means over polarisations. The film is free-standing and has that mean ε, and the sunlight is AM1.5G. The sphere is far smaller than the wavelength, and a value for a range is a mean over photon energy. The dip is the lowest clear local minimum from 390 to 750 nm, and its place is only rough.", "The lowest plasmon is taken as the first energy at which ε₁ rises through zero with an ε₂ under 2, or under 5 if that zero is sharp. The strongest peak of energy loss can lie far higher. Over 8 eV ε₁ often grazes zero, so the plasmon can be many eV wide, and another zero could have counted. Its energy hasn't been tested against measurement.", "The remaining notes are on the crystal's structure and ground state.", "A real form can lie above another if it is made at high pressure or temperature. DFT can also misrank two forms, as r²SCAN puts rutile above anatase, and hcp Co above bcc."], "caution": "The crystal's structure or ground state is in some doubt; see the notes after the results.", "structure": {"origin_choice": 2, "cell": {"a": 7.502}, "sites": [["Ca", "8a", 0.125, 0.125, 0.125], ["Rh", "16d", 0.5, 0.5, 0.5]], "relaxed_in": "r²SCAN", "starting_structure": "a calculated one from the Materials Project"}, "values": {"unscreened_plasma_energy_of_free_electrons_eV": 4.74, "lowest_plasmon_eV": 9.96, "interband_onset_eV": null, "reflectance_percent": {"450 nm": 62, "550 nm": 68, "633 nm": 73, "650 nm": 74}, "permittivity_at_633_nm": {"ε1": -17, "ε2": 18}, "dip_in_reflectance": {"wavelength_nm": 400, "reflectance_percent": 55}, "interband_ε2": {"0.5 eV": 61, "0.75 eV": 45, "1 eV": 53, "1.25 eV": 61, "1.5 eV": 44, "2 eV": 18, "3 eV": 10, "5 eV": 5.1}, "plasmonic_quality_−ε1/ε2_at_633_nm": 0.9, "colour_CIELAB": {"L*": 86, "a*": 1, "b*": 6, "C*": 6}, "sunlight_absorbed_by_an_opaque_piece_percent": 30, "daylight_through_a_10_nm_film_percent": 24, "absorption_of_a_small_sphere_in_water_um2_per_um3": {"400 to 700 nm": 17, "700 to 1350 nm": 2.7}, "mean_interband_ε2_from_800_to_2500_nm": 52}, "ground_state": {"method": "r²SCAN", "program": "dft", "energy_above_hull_meV_per_atom": 7, "magnetic_order": "none"}, "notes_on_the_results": {"notes": ["The mean ε₁ first rises through zero at 0.87 eV, but with an ε₂ of 50 that is too damped to count as a plasmon. The lowest zero that is sharp, or has little loss, is the plasmon at 9.96 eV.", "Up to 8 eV, the mean ε₂ of the transitions between bands has a local peak of 61 at 1.2 eV. It is already over 1 at 0.3 eV, the lowest energy that is looked at, so no onset is given. A clear window, in which it stays under 1 just above the plasmon, is looked for only where the plasmon lies under 5 eV.", "The absorption of a small sphere of it in water has no strong, clear peak between 0.5 and 5 eV, but rises to 105 μm² per μm³ by 5 eV. The sphere's plasmon needs ε₁ near −3.5 and a small ε₂.", "The remaining notes are on the crystal's structure and ground state.", "The crystal lies 7 meV per atom above another structure of this formula, one built by analogy with a form of Ca₂RhAl₃, in space group P6_3/mmc."]}, "run_times": {"this_property": ["r²SCAN single point with independent-particle optics (6 atoms, 8×8×8 k-mesh, 62 empty bands): 74 s on 4 vCPUs (AMD EPYC)."]}}